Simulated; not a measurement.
{"formula": "Mn2RhZn", "space_group": "F-43m", "property": "relaxed structure and formation energy", "method": {"name": "r²SCAN", "program": "dft", "known_error": "On magnetic metals in our tests, it missed measured formation enthalpies by 0.08 eV per atom and volumes by 2% on average. Its competing phases and elements may have used any of our builds. Put on one zero, their energies agreed within 0.13 meV per atom in nine of ten, but about one magnetic run in fifty ended in another state."}, "notes": ["A learned potential took the relaxation's first steps, and DFT finished it. No distortion of lower symmetry was looked for, except any that an order of spins or orbitals brings, so the crystal may be unstable against one.", "The hull is built from a list of measured and predicted phases of these elements, in the same method. Most of those were relaxed by a learned potential and then loosely by DFT, which in a few left the potential's cell as it was.", "In our tests the cohesive energies of 22 transition metals missed by 0.4 eV per atom on average, and a compound carries its elements' errors in proportion.", "The states at the Fermi level are averaged over about 0.1 eV.", "A label such as Mn1 counts that element's sites, in the structure's order.", "The formation energy is relative to antiferromagnetic δ-Mn (lower in r²SCAN than its usual form), fcc Rh and hcp Zn.", "Our list of phases has no other structure of this formula, so none was compared.", "r²SCAN can give a metal moments that are too large, or that the real one lacks, and can choose the wrong order.", "r²SCAN's large moments on Mn made several metals' volumes over 5% too large in our tests."], "caution": "Some of these results are doubtful; see the notes after them.", "values": {"formation_energy_eV_per_atom": -0.322, "energy_above_hull_meV_per_atom": 30, "cohesive_energy_eV_per_atom": 3.66, "band_gap_eV": 0.0, "states_at_fermi_level_per_eV_per_atom": 0.45, "unenhanced_sommerfeld_coefficient_mJ_per_K2_per_mol_of_atoms": 1.07, "density_g_per_cm3": 8.32, "volume_Å3_per_atom": 13.88, "magnetic_order": "antiferromagnetic", "kind_of_order_is_decided_in_this_method": true, "net_moment_μB_per_formula_unit": 0.0, "dimensions_of_bonding": 3, "is_polar": false, "nearest_neighbours_Å": {"Mn–Mn": 2.62, "Mn–Rh": 2.62, "Mn–Zn": 2.62}, "neighbours": {"Mn1": "4 Mn at 2.62 Å, 4 Zn at 2.62 Å and 6 Rh at 3.03 Å", "Mn2": "4 Mn at 2.62 Å, 4 Rh at 2.62 Å and 6 Zn at 3.03 Å", "Rh": "10 Mn (4 at 2.62 and 6 at 3.03 Å) and 4 Zn at 2.62 Å", "Zn": "10 Mn (4 at 2.62 and 6 at 3.03 Å) and 4 Rh at 2.62 Å"}, "lowest_mixture_of_other_formulas": [{"formula": "Mn3Rh", "space_group": "Pm-3m", "share_of_atoms": 0.5, "formation_energy_eV_per_atom": -0.331, "structure_is_from": "the Materials Project"}, {"formula": "MnRhZn2", "space_group": "Fm-3m", "share_of_atoms": 0.5, "formation_energy_eV_per_atom": -0.371, "structure_is_by_analogy": true}], "energy_above_that_mixture_meV_per_atom": 30}, "structure": {"cell": {"a": 6.056}, "sites": [["Mn", "4a", 0, 0, 0], ["Mn", "4c", 0.25, 0.25, 0.25], ["Rh", "4b", 0.5, 0.5, 0.5], ["Zn", "4d", 0.75, 0.75, 0.75]], "relaxed_in": "r²SCAN", "before_relaxation": {"source": "a calculated one from the Alexandria database", "space_group": "F-43m", "cell": {"a": 6.007}, "sites": [["Mn", "4a", 0, 0, 0], ["Mn", "4c", 0.25, 0.25, 0.25], ["Rh", "4b", 0.5, 0.5, 0.5], ["Zn", "4d", 0.75, 0.75, 0.75]]}}, "notes_on_the_results": {"notes": ["In its magnetic order, a distortion strains the crystal by up to 1.2% and shifts atoms by up to 0.05 Å, which is averaged out in the structure that is given."]}, "run_times": {"relaxation_and_ground_state": ["The learned potential PET-OMat, first guess at the structure, which DFT may not use (4 atoms): 7 s on 4 vCPUs (Intel Xeon).", "r²SCAN single point, 12 runs (spin-polarised): from 6 s (4 atoms, 6×6×6 k-mesh) to 33 s (8 atoms, 864 k-points) on 4 vCPUs (AMD EPYC), summing to 3.0 min.", "r²SCAN single point, 3 runs (16 atoms, 256 k-points, spin-polarised, light settings): 12 to 19 s each on 16 vCPUs (AMD EPYC), summing to 43 s.", "r²SCAN relaxation, 2 runs (4 atoms, 9×9×9 k-mesh, spin-polarised, 5 steps): 13 s each on 4 vCPUs (AMD EPYC).", "r²SCAN relaxation, 3 runs (spin-polarised): from 11 s (8 atoms, 392 k-points, 6 steps) to 16 s (4 atoms, 16×16×16 k-mesh, 5 steps) on 16 vCPUs (AMD EPYC), summing to 40 s.", "r²SCAN single point with band energies (8 atoms, 864 k-points, bands at 213 k-points, spin-polarised): 19 s on 16 vCPUs (AMD EPYC).", "Together these used 41 vCPU-minutes."]}}